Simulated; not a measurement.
{"formula": "Ca5CdPb3", "space_group": "P6_3/mcm", "property": "relaxed structure and formation energy", "method": {"name": "r²SCAN", "program": "our DFT code", "known_error": "On alloys and other crystals with few anions or none in our tests, it missed measured formation enthalpies by 0.05 eV per atom and volumes by 1.5% on average. Its competing phases and elements may have used any of our builds. Put on one zero, their energies agreed within 0.13 meV per atom in nine of ten, but about one magnetic run in fifty ended in another state."}, "notes": ["A learned potential took the relaxation's first steps, and DFT finished it. No distortion of lower symmetry was looked for, except any that an order of spins or orbitals brings, so the crystal may be unstable against one.", "The values with spin–orbit coupling rest on a further run, with no atom moved. All the others leave it out. In our tests on six compounds, our DFT code and VASP differed by 0.01 eV per atom on average in the coupling's effect on the formation energy.", "The hull is built from a list of measured and predicted phases of these elements, in the same method. Most of those were relaxed by a learned potential and then loosely by DFT, which in a few left the potential's cell as it was.", "Without spin–orbit coupling, which lowers free atoms of Tl, Pb, Bi and Po, the cohesive energy is too high.", "The states at the Fermi level are averaged over about 0.1 eV.", "A label such as Ca1 counts that element's sites, in the structure's order.", "The formation energy is relative to fcc Ca, hcp Cd and fcc Pb.", "Our list of phases has no other structure of this formula, so none was compared."], "values": {"formation_energy_eV_per_atom": -0.612, "energy_above_hull_meV_per_atom": 38, "cohesive_energy_eV_per_atom": 2.83, "band_gap_eV": 0.0, "states_at_fermi_level_per_eV_per_atom": 0.67, "unenhanced_sommerfeld_coefficient_mJ_per_K2_per_mol_of_atoms": 1.58, "density_g_per_cm3": 5.71, "volume_Å3_per_atom": 30.21, "magnetic_order": "none", "formation_energy_with_spin_orbit_eV_per_atom": -0.64, "band_gap_with_spin_orbit_eV": 0.0, "states_at_fermi_level_with_spin_orbit_per_eV_per_atom": 0.64, "dimensions_of_bonding": 3, "is_polar": false, "nearest_neighbours_Å": {"Ca–Cd": 3.21, "Ca–Pb": 3.23}, "neighbours": {"Ca1": "6 Pb at 3.45 Å and 8 Ca (2 at 3.46 and 6 at 3.84 Å)", "Ca2": "2 Cd at 3.21 Å, 5 Pb (1 at 3.23, 2 at 3.24 and 2 at 3.57 Å) and 4 Ca at 3.84 Å", "Cd": "6 Ca at 3.21 Å and 2 Cd at 3.46 Å", "Pb": "9 Ca at 3.23 to 3.57 Å"}, "shortest_distances_of_other_pairs_Å": {"Cd–Pb": 3.99}, "lowest_mixture_of_other_formulas": [{"formula": "Ca2Pb", "space_group": "Pnma", "share_of_atoms": 0.667, "formation_energy_eV_per_atom": -0.717, "structure_is_from": "the Materials Project"}, {"formula": "CaCdPb", "space_group": "P6_3mc", "share_of_atoms": 0.333, "formation_energy_eV_per_atom": -0.516, "structure_is_from": "our own calculations"}], "energy_above_that_mixture_meV_per_atom": 38}, "structure": {"cell": {"a": 9.53, "c": 6.914}, "sites": [["Ca", "4d", "1/3", "2/3", 0], ["Ca", "6g", 0.2844, 0, 0.25], ["Cd", "2b", 0, 0, 0], ["Pb", "6g", 0.6231, 0, 0.25]], "relaxed_in": "r²SCAN", "before_relaxation": {"source": "a calculated one from the Materials Cloud three-dimensional crystals database, as copied in the data set Massive Atomic Diversity", "space_group": "P6_3/mcm", "cell": {"a": 9.459, "c": 6.795}, "sites": [["Ca", "4d", "1/3", "2/3", 0], ["Ca", "6g", 0.2851, 0, 0.25], ["Cd", "2b", 0, 0, 0], ["Pb", "6g", 0.6239, 0, 0.25]]}}, "notes_on_the_results": {"notes": ["No lower state came from starting with parallel or opposed spins."]}, "run_times": {"relaxation_and_ground_state": ["Our DFT code, r²SCAN single point, 7 runs (18 atoms): from 17 s (80 k-points, light settings) to 47 s (36 k-points, spin-polarised) on 4 vCPUs (AMD EPYC), summing to 3.7 min.", "Our DFT code, r²SCAN single point, 4 runs (spin-polarised, light settings): from 20 s (18 atoms, 80 k-points) to 54 s (36 atoms, 40 k-points) on 16 vCPUs (AMD EPYC), summing to 2.1 min.", "Our DFT code, r²SCAN relaxation (18 atoms, 96 k-points, 4 steps): 13 s on 16 vCPUs (AMD EPYC).", "Our DFT code, r²SCAN single point with band energies (18 atoms, 96 k-points, bands at 68 k-points): 20 s on 16 vCPUs (AMD EPYC).", "Our DFT code, r²SCAN single point with density of states (18 atoms, 45 k-points, 360-point k-mesh for the density of states): 16 s on 16 vCPUs (AMD EPYC).", "Our DFT code, r²SCAN+SOC single point with density of states (18 atoms, 45 k-points, 360-point k-mesh for the density of states): 41 s on 16 vCPUs (AMD EPYC).", "Together these used 73 vCPU-minutes."]}}